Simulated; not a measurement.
{"material": "amorphous Zn₆₉In₂₀Ga₆Si₅ oxide", "nominal_atomic_percent": {"Ga": 2.75, "In": 9.17, "O": 54.13, "Si": 2.29, "Zn": 31.65}, "how_its_cells_were_made": "The learned potential PET-MAD-S 1.6 cooled 6 melts of about 100 atoms (starting temperature 2800 to 3300 K) at 61 to 190 K/ps, with its pressure corrected to DFT's, to 45% of their starting temperature, and then to 300 K in a few ps. VASP, in r²SCAN+rVV10 without spin, then relaxed each glass's atoms and volume at 0 K. Springs kept the hot anions from pairing. So fast a quench leaves more disorder than a real glass has, and the composition may really crystallise or unmix.", "cell": "Number 4 of 6. One cell's values scatter about the glass's.", "atoms_in_the_cell": {"Ga": 2, "In": 10, "O": 57, "Si": 3, "Zn": 33}, "structure": {"method": "A learned potential's quench, last relaxed in r²SCAN+rVV10 by our DFT code.", "cubic_cell_side_angstrom": 10.996, "positions_angstrom": {"Ga": [[7.45, 3.55, 2.49], [5.59, 1.41, 6.81]], "In": [[2.22, 3.04, 7.65], [0.83, 7.82, 7.98], [10.52, 6.61, 0.32], [8.24, 8.1, 9.43], [9.67, 4.75, 8.67], [6.69, 6.33, 4.24], [2.89, 0.04, 6.46], [9.23, 6.92, 6.14], [6.23, 9.35, 6.57], [8.57, 1.33, 9.01]], "O": [[2.39, 9.95, 4.79], [10.07, 0.3, 7.91], [5.36, 9.11, 8.49], [4.67, 10.38, 2.7], [10.33, 7.66, 9.56], [7.71, 10.48, 5.68], [5.36, 7.91, 5.23], [4.04, 6.07, 0.53], [1.3, 6.8, 1.38], [0.58, 2.68, 3.41], [3.5, 3.73, 2.01], [8.49, 3.2, 8.11], [9.1, 2.68, 2.42], [2.21, 0.66, 1.54], [1.66, 9.31, 2.04], [4.94, 10.89, 5.95], [5.95, 3.0, 6.03], [7.84, 5.93, 9.0], [10.47, 5.49, 4.68], [7.15, 7.39, 0.09], [2.08, 9.79, 8.01], [7.95, 8.26, 7.38], [7.81, 10.14, 2.39], [7.59, 5.52, 6.06], [0.62, 3.81, 8.8], [8.05, 5.04, 3.28], [6.69, 4.01, 0.83], [3.11, 7.36, 3.15], [0.51, 7.78, 3.8], [2.49, 4.22, 5.95], [4.99, 0.84, 10.74], [10.42, 1.96, 10.29], [8.04, 10.09, 10.06], [3.57, 3.88, 9.29], [9.45, 7.57, 1.72], [6.22, 2.13, 2.67], [9.52, 4.84, 10.85], [7.97, 1.57, 0.04], [1.36, 3.56, 0.33], [1.87, 1.64, 9.46], [10.68, 5.98, 7.36], [2.07, 7.09, 6.41], [10.3, 10.84, 4.58], [2.47, 7.19, 9.23], [1.06, 10.04, 10.62], [5.93, 7.47, 2.53], [3.47, 1.83, 4.34], [5.0, 4.97, 4.05], [4.73, 5.81, 7.21], [1.31, 1.55, 6.41], [10.54, 0.05, 1.59], [10.57, 8.65, 6.49], [6.68, 0.84, 8.18], [3.98, 8.91, 0.02], [3.88, 1.65, 7.63], [9.27, 2.58, 5.32], [8.4, 7.77, 4.37]], "Si": [[0.81, 2.75, 10.05], [1.62, 7.81, 2.67], [1.02, 10.53, 1.13]], "Zn": [[8.74, 10.86, 0.76], [4.0, 5.67, 2.5], [6.15, 10.55, 9.56], [6.55, 5.89, 7.65], [2.65, 7.44, 0.14], [9.35, 2.97, 0.55], [10.36, 1.26, 6.12], [8.67, 9.77, 4.15], [7.47, 5.43, 10.87], [7.66, 8.2, 1.88], [9.13, 9.92, 6.89], [10.25, 1.21, 3.2], [3.3, 4.28, 0.17], [6.19, 2.16, 0.5], [1.04, 5.64, 5.75], [6.37, 0.24, 2.98], [0.58, 9.36, 4.96], [4.65, 3.01, 3.44], [4.53, 4.33, 5.87], [3.81, 7.22, 5.99], [4.63, 8.62, 3.49], [3.03, 0.19, 3.48], [1.83, 2.68, 4.83], [3.89, 1.83, 9.55], [3.52, 5.72, 8.69], [5.32, 7.56, 0.59], [9.82, 6.73, 3.36], [0.72, 10.94, 8.97], [1.86, 2.66, 1.99], [7.86, 3.47, 6.24], [3.54, 9.01, 9.04], [9.9, 3.82, 3.98], [3.92, 10.63, 0.89]]}}, "density": {"method": "The volume that VASP's r²SCAN+rVV10 gave after the learned potential's quench.", "known_error": "It was 4% from the measured density (root mean square) in 45 oxide glasses and dense films.", "g_per_cm3": 5.55}, "thermal_conductivity": {"method": "Calculated by the harmonic theory of Allen and Feldman, in r²SCAN+rVV10 without spin, by our plane-wave PAW DFT code. That relaxed the cell's atoms again at its volume, to 0.003 eV/Å, and found its force constants by perturbation theory, at 500 eV and Γ. They were interpolated to 4×4×4 wavevectors, with the long-ranged forces of the Born charges. A mode's diffusivity sums its couplings to the others by the heat flux, and we gave that sum's delta function a Gaussian's standard deviation of 0.91 meV, which is four spacings of the lower half of the modes. The modes have Bose–Einstein statistics, and the structure is frozen at every temperature. Anharmonicity, the long free paths of sound waves, any electrons' heat and a film's interfaces are left out.", "known_error": "It usually reads low, and it failed its check on films. For about 55 bulk oxide glasses at room temperature, it gave a median 0.8 of the measured value, and 0.65 to 1.1 for eight in ten. About a quarter of those were measured as diffusivities, which we multiplied by our own heat capacities. For 19 oxide and nitride films the median was 0.8 too, but that range was 0.5 to 1.6, and it predicted the changes between one laboratory's films no better than assuming none. In–Zn and In–Ga–Zn oxides read 0.45 to 0.75, and no oxide of Hf or Zr could be checked. Other temperatures are nearly unchecked, and the cold values can be much lower still, as Si₃N₄'s was at 100 K.", "at_300_k_w_per_m_k": 0.725, "along_x_y_and_z_at_300_k_w_per_m_k": [0.759, 0.698, 0.717], "by_temperature_w_per_m_k": {"100 K": 0.455, "150 K": 0.568, "200 K": 0.642, "250 K": 0.691, "300 K": 0.725, "400 K": 0.765, "500 K": 0.787, "600 K": 0.799}}, "dielectric_response": {"method": "Perturbation theory in r²SCAN+rVV10 by our DFT code, on a shifted 2×2×2 mesh, with the ions' part from the harmonic modes at Γ. One soft mode can dominate that part in a cell.", "known_error": "These weren't themselves checked against measurements. In 356 oxide cells both constants were a median 2% above those of a method in VASP, whose static constant erred by about 25% against measured oxides. That one was 1.6 to 1.8 times too high for five of nine films with much La or Zr, and only 0.4 to 0.6 of the four highest measured constants, those of Nb₂O₅, SrTa₂O₆, LaLuO₃ and a bismuth borate.", "electronic_dielectric_constant": 4.07, "static_dielectric_constant": 12.5, "mean_born_charges_e": {"Ga": 2.74, "In": 3.15, "O": -2.02, "Si": 3.22, "Zn": 2.08}}, "notes_on_the_results": {"remarks": ["1 of the 6 melts showed Bragg peaks at first, and ended amorphous only when cooled again, faster."]}, "run_times": ["r²SCAN+rVV10 relaxation, perturbation theory with a field and Allen–Feldman sums in our DFT code (105 atoms): 761 s on 16 vCPUs (AMD EPYC)."]}